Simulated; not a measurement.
{"property": "adsorption energy", "adsorbate": "pyrrole", "adsorbate_name": "pyrrole", "adsorbate_formula": "C4H5N", "surface": "bare Ir(111)", "series": ["Adsorption of aromatic rings on bare Ir(111), changing the ring", "Adsorption of pyrrole on the close-packed faces of bare metals, changing the metal"], "definition": "The energy of the slab with one adsorbate, less those of the relaxed clean slab and the free adsorbate, so that a negative one means binding. It has no zero-point, thermal or spin–orbit term.", "method": "Plane-wave PAW DFT, with a dipole correction and Gaussian smearing of 0.2 eV, extrapolated to none. r²SCAN+rVV10 relaxed the slabs at a cutoff of 570 eV with a shifted 2×2 mesh, and their energies are single points with a shifted 3×3 mesh. rev-vdW-DF2 and vdW-DF2 each relaxed the lowest structure and its references again, with no search of its own (so a looser form may be lower in it) and with the slab scaled to its own lattice, at 510 eV (570 for vdW-DF2). The free adsorbate is in a box, at Γ with 0.01 eV of smearing, relaxed from a conformer that the learned potential OrbMol chose. The DFT code's cutoffs are the middle of a smooth edge, and its single points have its search for lower electronic states. The slab's runs have no spin.", "slab": "The slab was cut from the bulk crystal, with 4 atomic layers. The lowest 2 are held at the bulk's places. Its cell has 64 Ir, and one adsorbate on one side, which is 0.98 per nm².", "search": "The learned potential PET-MAD with D3 and another learned potential proposed poses from 240 starts and 64 further moves. DFT took a few steps in 10 trials, and went on to relax 5. The search was for the whole molecule, and didn't look for its reactions, whose products may lie much lower. Starts were put in contact, so a barrier may lie between the gas and a structure here.", "known_errors": "Against 16 measured energies of NH₃ and small organic molecules on Cu, Ag, Au and Pt, r²SCAN+rVV10 failed our check. It missed them by 0.22 eV on average (31% of their mean), always binding too strongly, and changes between like cases by 0.22 eV (42%). The other methods' errors in the energies were 11% in rev-vdW-DF2, 34% in vdW-DF2 and 55% in RPBE (4 cases). Against the RPA on its own structures, on Cu, Ru, Mo and TiN, r²SCAN+rVV10 bound molecules more strongly by 0.42 eV on average (44%, in 38 cases), and atoms and radicals by 0.45 eV (12%, in 17). rev-vdW-DF2 did so by 21% and 13%. In 70 random cases, two searches that were at least as thorough as this one differed by over 0.05 eV in five (by up to 1.2 eV, or about 50%), and in a sixth only one of them found a minimum with the molecule whole. So a lower structure is missed in a few per cent or more. In 25 cases, 1.3 to 2 times the area moved the energy by 0.02 eV on average (1%), and 0.19 at most. On ten metallic faces two more held layers moved CO's and O's energies by 0.06 eV on average (2%), and by 0.13 at most. ", "adsorption_energy_eV": {"r²SCAN+rVV10": -2.09, "rev-vdW-DF2": -1.74}, "log10_of_the_desorption_rate_per_s": {"about": "Only an estimate, which takes the binding energy for the barrier. Its prefactor of 1e16 per second is assumed, and could be off by two or three powers of ten. Each 0.1 eV of error in the energy is about another, and r²SCAN+rVV10 mostly binds too strongly, so the true rate is probably higher, and may lie outside the range. A reaction may come first.", "150 °C": {"r²SCAN+rVV10": -9, "range_over_the_functionals": [-9, 11]}, "300 °C": {"r²SCAN+rVV10": -2, "range_over_the_functionals": [-2, 13]}}, "in_r²SCAN+rVV10": {"geometry": {"about": "A bond here is a distance within 0.4 Å of the sum of two covalent radii, or 0.3 Å with H.", "binding": "4 of its C are each bonded to 1 Ir of the surface; its N is bonded to 1 Ir of the surface.", "bonds_to_the_surface": {"adsorbate C (which had bonds to 1 C, 1 H and 1 N) to surface Ir": {"ang": [2.12, 2.12], "bond_index_ICOBI": [0.5, 0.5]}, "adsorbate C (which had bonds to 2 C and 1 H) to surface Ir": {"ang": [2.17, 2.17], "bond_index_ICOBI": [0.45, 0.45]}, "adsorbate N (which had bonds to 2 C and 1 H) to surface Ir": {"ang": [2.14], "bond_index_ICOBI": [0.36]}}, "height_of_its_lowest_N_over_the_outermost_Ir_ang": 2.06, "its_most_changed_bonds_free_and_adsorbed_ang": {"C–N": [[1.369, 1.471], [1.369, 1.471]], "C–C": [[1.418, 1.48], [1.374, 1.432], [1.375, 1.432]], "N–H": [[1.003, 1.017]]}, "largest_move_in_the_slab_but_for_H_ang": {"Ir": 0.21}, "shortest_distance_to_its_periodic_images_ang": 6.73}, "parts_of_the_energy_eV": {"straining_the_slab": 0.56, "straining_the_adsorbate": 1.62, "joining_the_two_in_those_shapes": -4.27}, "rVV10's_term_within_the_whole_eV": -0.64, "bader_charges_e": {"net_on_the_adsorbate's_atoms": -0.01, "at_its_closest_bonds_before_and_after": {"adsorbate C (which had bonds to 1 C, 1 H and 1 N)": [0.39, 0.2], "adsorbate C (which had bonds to 2 C and 1 H)": [-0.02, -0.07], "adsorbate N (which had bonds to 2 C and 1 H)": [-1.3, -1.04], "surface Ir": [-0.07, 0.07]}}, "dipole_of_the_free_adsorbate_debye": 1.89, "work_function_clean_and_covered_eV": [5.63, 4.04], "d_band_centre_of_the_clean_site_from_the_fermi_level_eV": {"Ir": -2.32}, "other_relaxed_structures": [{"binding": "Its N is bonded to 1 Ir of the surface; 4 of its C are each bonded to 1 Ir of the surface.", "closest_bonds": ["adsorbate N (which had bonds to 2 C and 1 H) to surface Ir, 2.06 Å", "adsorbate C (which had bonds to 1 C, 1 H and 1 N) to surface Ir, 2.15 Å"], "energy_from_the_same_zero_eV": -2.05}, {"binding": "4 of its C are each bonded to 1 Ir of the surface.", "closest_bonds": ["adsorbate C (which had bonds to 2 C and 1 H) to surface Ir, 2.12 Å", "adsorbate C (which had bonds to 1 C, 1 H and 1 N) to surface Ir, 2.14 Å"], "energy_from_the_same_zero_eV": -1.97}], "structure": {"about": "In Å, from the slab's nearest atom, with z along the outward normal.", "cell_ang": [[10.844, 0.0, 0.0], [-5.422, 9.391, 0.0], [0.0, 0.0, 28.0]], "adsorbate": ["C -0.11 0.83 2.01", "C 0.63 2.11 2.01", "C 2.03 1.80 1.92", "N 2.20 0.35 1.87", "C 0.85 -0.23 1.92", "H -1.08 0.72 2.47", "H 0.24 3.00 2.47", "H 2.83 2.36 2.39", "H 2.85 -0.03 2.55", "H 0.77 -1.21 2.39"], "nearest_atoms_of_the_slab": ["Ir 0.00 0.00 0.00", "Ir 1.40 2.42 0.00", "Ir 2.77 0.02 -0.17", "Ir 4.13 2.41 -0.23", "Ir 1.38 -2.36 -0.23", "Ir -1.37 2.41 -0.24", "Ir -2.71 0.02 -0.22", "Ir 0.02 4.76 -0.22", "Ir -1.35 -2.33 -0.21", "Ir 2.74 4.76 -0.21", "Ir 4.10 -2.33 -0.21", "Ir 5.46 0.03 -0.21"]}}, "as_the_other_functionals_relaxed_it": {"rev-vdW-DF2": {"lattice_longer_by_percent": 0.6, "bond_from_its_C_to_Ir_ang": 2.13}, "vdW-DF2": {"lattice_longer_by_percent": 4.0, "bond_from_its_C_to_Ir_ang": 2.18}}, "orbital_levels_from_the_vacuum_eV": {"about": "An empty level within 1.2 eV of the vacuum is left out.", "r²SCAN+rVV10": {"free_adsorbate": {"highest_filled": -5.29}}}, "runs_below": "They are those on the slab with its adsorbate, and any that ran out of memory. The references' had like inputs, and are left out with their warnings. The first steps were stopped after six on purpose, which the DFT code can call a failure.", "run_times": ["relaxations with a learned potential, and not DFT (74 atoms): 22 s on one shared H100.", "search for poses with the learned potential PET-MAD-S 1.6.0 and D3 (74 atoms): 872 s on 16 vCPUs (Intel Xeon).", "r²SCAN+rVV10 first steps from several poses in the DFT code, 3 runs (74 atoms): 565 to 1,132 s each on 8 vCPUs (AMD EPYC, Intel Xeon).", "r²SCAN+rVV10 relaxation, 2 runs (74 atoms): 794 to 1,675 s each on 8 vCPUs (Intel Xeon).", "r²SCAN+rVV10 single point, 4 runs (74 atoms): 340 to 666 s each on 8 vCPUs (AMD EPYC, Intel Xeon).", "rev-vdW-DF2 relaxation (74 atoms): 150 s on 8 vCPUs (Intel Xeon).", "rev-vdW-DF2 single point (74 atoms): 106 s on 8 vCPUs (AMD EPYC).", "vdW-DF2 relaxation (74 atoms): 243 s on 8 vCPUs (Intel Xeon).", "vdW-DF2 single point (74 atoms): 227 s on 8 vCPUs (Intel Xeon)."]}